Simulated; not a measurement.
{"formula": "La2TiPt3Ga4", "space_group": "P-4m2", "property": "Bader charges", "method": {"name": "r²SCAN, with Bader's analysis of the density", "program": "our DFT code", "known_error": "In our tests on over 100 crystals, our DFT code's and VASP's mean charges of an element differed by 0.01 e in the median, and by about 0.3 e at most, in perchlorates, where our DFT code's match a calculation with all the electrons."}, "notes": ["Sites are numbered by element in the order of the structure's list, and are given only where an element's atoms differ by 0.05 e or more.", "A Bader charge is not an oxidation state: in a salt it's usually smaller, and in an alloy it also counts how the atoms share the space.", "Our own script averages the atoms' charges, and gives any maximum of the density on a bond between two like atoms of a non-metal or metalloid to those atoms.", "Electrons between the atoms, as in an electride, count as an atom's unless the density has a maximum there.", "The values leave out spin–orbit coupling."], "values": {"mean_charges_e": {"La": 1.61, "Ti": 1.22, "Pt": -1.54, "Ga": 0.05}, "charges_of_unlike_sites_e": {"Pt1": -1.6, "Pt2": -1.51, "Ga1": 0.47, "Ga2": 0.49, "Ga3": -0.39}, "mean_basin_volumes_Å3": {"La": 21.5, "Ti": 12.6, "Pt": 25.8, "Ga": 16.2}}, "structure": {"cell": {"a": 4.24, "c": 11.002}, "sites": [["La", "2g", 0, 0.5, 0.2538], ["Ti", "1a", 0, 0, 0], ["Pt", "1b", 0.5, 0.5, 0], ["Pt", "2g", 0, 0.5, 0.6288], ["Ga", "1c", 0.5, 0.5, 0.5], ["Ga", "1d", 0, 0, 0.5], ["Ga", "2g", 0, 0.5, 0.8591]], "relaxed_in": "r²SCAN", "starting_structure": "a calculated one from the Alexandria database"}, "ground_state": {"method": "r²SCAN", "program": "our DFT code", "energy_above_hull_meV_per_atom": 60, "magnetic_order": "none"}, "run_times": {"this_property": ["Our DFT code, r²SCAN single point with Bader charges (10 atoms, 432 k-points): 48 s on 4 vCPUs (AMD EPYC)."]}}